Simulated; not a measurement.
{"formula": "Zr12TiZn3", "space_group": "P4/mmm", "property": "Bader charges", "method": {"name": "r²SCAN, with Bader's analysis of the density", "program": "our DFT code", "known_error": "In our tests on over 100 crystals, our DFT code's and VASP's mean charges of an element differed by 0.01 e in the median, and by about 0.3 e at most, in perchlorates, where our DFT code's match a calculation with all the electrons."}, "notes": ["Sites are numbered by element in the order of the structure's list, and are given only where an element's atoms differ by 0.05 e or more.", "A Bader charge is not an oxidation state: in a salt it's usually smaller, and in an alloy it also counts how the atoms share the space.", "Our own script averages the atoms' charges, and gives any maximum of the density on a bond between two like atoms of a non-metal or metalloid to those atoms.", "Electrons between the atoms, as in an electride, count as an atom's unless the density has a maximum there."], "values": {"mean_charges_e": {"Zr": 0.33, "Ti": 0.19, "Zn": -1.38}, "charges_of_unlike_sites_e": {"Zr1": 0.24, "Zr2": 0.45, "Zr3": 0.37, "Zr4": 0.14, "Zr5": 0.48}, "mean_basin_volumes_Å3": {"Zr": 20.6, "Ti": 17.8, "Zn": 23.1}}, "structure": {"cell": {"a": 4.372, "c": 17.468}, "sites": [["Zr", "1a", 0, 0, 0], ["Zr", "1b", 0, 0, 0.5], ["Zr", "2g", 0, 0, 0.255], ["Zr", "4i", 0, 0.5, 0.127], ["Zr", "4i", 0, 0.5, 0.3765], ["Ti", "1c", 0.5, 0.5, 0], ["Zn", "1d", 0.5, 0.5, 0.5], ["Zn", "2h", 0.5, 0.5, 0.2541]], "relaxed_in": "r²SCAN", "starting_structure": "a calculated one from the Alexandria database"}, "ground_state": {"method": "r²SCAN", "program": "our DFT code", "energy_above_hull_meV_per_atom": 50, "magnetic_order": "none"}, "run_times": {"this_property": ["Our DFT code, r²SCAN single point with Bader charges (16 atoms, 676 k-points): 30 s on 16 vCPUs (AMD EPYC)."]}}